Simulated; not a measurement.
{"formula": "ScInSe2", "space_group": "R3m", "property": "second-order optical susceptibility", "method": {"name": "r²SCAN perturbation theory to third order, for the electrons at low frequency with the ions held, on the structure from r²SCAN+rVV10", "program": "The DFT code, with our own scripts for the figures over directions", "known_error": "The error of these figures isn't known, since our tests against measurement counted no such run."}, "notes": ["The response has local fields but no excitons, and keeps r²SCAN's own gap, which is about 0.1 eV on its k-mesh, though a mesh can miss the band edges."], "caution": "Some of these results are doubtful; see the notes after them.", "structure": {"cell": {"a": 3.869, "c": 23.192}, "sites": [["Sc", "3a", 0, 0, 0], ["In", "3a", 0, 0, 0.168], ["Se", "3a", 0, 0, 0.3999], ["Se", "3a", 0, 0, 0.6007]], "relaxed_in": "r²SCAN+rVV10", "starting_structure": "a calculated one from the Alexandria database"}, "values": {"powder_d_pm_per_V": null, "largest_d_with_pump_and_harmonic_polarised_alike_pm_per_V": null}, "ground_state": {"method": "r²SCAN+rVV10", "program": "dft", "energy_above_hull_meV_per_atom": 46, "magnetic_order": "none"}, "notes_on_the_results": {"notes": ["This run failed a check, so its figures are only in these notes, as calculated, and aren't given as values. In r²SCAN+rVV10 the gap is only 0.07 eV, under our limit of 0.3 eV, below which a response of third order may be far off.", "d = χ⁽²⁾/2 in pm/V, with x along a and z along c: d₃₃ = −61.9, d₂₂ = +22.3, d₃₁ = +13.0, and symmetry gives the rest.", "Kurtz and Perry's root mean square over orientations, as for a powder, is 29.9 pm/V. With the pump and its harmonic polarised alike, d reaches 61.9 pm/V, along c.", "The electrons' refractive index at low frequency is 3.248 for light polarised across c and 3.528 along it. Miller's ratio, the powder's d over the cube of the mean susceptibility of 10.2, is 0.028 pm/V. The run bounds its own numerical error at 0.03 pm/V in an entry of d.", "The remaining notes are on the crystal's structure and ground state.", "Another structure of this formula, one built by analogy with a form of TlScSe₂, in space group R-3m, lies 10 meV per atom below the crystal.", "In r²SCAN+rVV10, a gap as narrow as this crystal's is often half the real one, or less."]}, "run_times": {"this_property": ["r²SCAN DFPT Raman tensors and χ⁽²⁾ with their ground state (4 atoms, 6×6×6 k-mesh, 16×16×16 k-mesh for the density and further k-points of its own for the field's response): 4.5 min on 16 vCPUs (AMD EPYC)."]}}